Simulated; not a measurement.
{"material": "amorphous SiO₂/largely crystalline HfO₂ with an oxide layer of 75% Ga and 25% Pr", "family": "dipole layers between amorphous silica and largely crystalline hafnia", "design": {"dopant": "Ga", "codopant": "Pr", "share": 25}, "added_cations_1e14_per_cm2": {"Ga": 5.44, "Pr": 1.81}, "method": "Learned potentials made this structure. NEP89 quenched the two films, and PET-MAD relaxed them, and then, with every mass set to 25 u, melted the middle of the stack at 5000 K, held it at 3200 K for 4.5 ps, cooled it to 1400 K in 9 ps and then to 100 K, and relaxed it. r²SCAN in our DFT code at 500 eV (PAW, Γ point, dipole correction) then relaxed it for up to 12 steps, towards 0.12 eV/Å. Atoms tagged 0 stayed where the potentials put them, and those tagged 2 moved as one body. The undoped stacks' and crystalline oxides' values were calculated beforehand in our DFT code, with the same PAW files. A threshold shift is the vacuum step of a blank, which is the same stack with a layer of HfO₂, less this stack's. The learned potential is poor for open 4f shells, so it melted La in place of Pr, and only the DFT relaxation tells the two apart. There Pr is trivalent, with its 4f electrons held in the core, so their levels are left out of the gap.", "check_against_measurements": "This method missed its check: for six elements, differences between mean shifts were 0.32 V off, where 0.25 was allowed and predicting no change gives 0.44. That supports a large change's direction, and not its size. The other quantities are unchecked. No measured shift was compared for Ga. No measured shift was compared for Pr.", "limits": "There is no silicon channel, gate metal or fixed charge, and the layer was put at the interface by hand. The potentials have no explicit long-range electrostatics. PET-MAD's energies favour large dipoles more than r²SCAN's do, so it probably exaggerates differences between layers. The slab's free faces can set its gap. The melt's height is fixed by an assumed volume for each oxide, which the added thickness mostly repeats.", "note": "This is one small glass. Its step scatters from glass to glass by 0.6 to 1.2 V, depending on the layer, so only the mean of many is a prediction. A state's shares are as our DFT code divides it among the atoms, and another division would give other shares.", "caution": "Some of these results are doubtful; see the notes after them.", "zero_of_the_shifts": "The blank only adds HfO₂ to HfO₂, which should shift nothing, yet its vacuum step lies 0.26 ± 0.05 V from that of the stack with no layer, for an unknown cause. So the zero of these shifts is unsure by about that much, and those from the blank were mostly more negative than the measured ones. This layer's mean shift is negative from the blank and positive from the stack with no layer, so the calculation doesn't show which way it moves a threshold.", "threshold_shift_of_all_cells_V": {"mean": -0.034, "standard_error": 0.068, "cells": 127, "mean_from_the_stack_with_no_layer": 0.227}, "r2SCAN": {"vacuum_step_hafnia_less_silica_eV": -1.264, "slab_gap_eV": 3.871, "highest_filled_state_shares": {"Si": 0.0, "O": 0.95, "Hf": 0.03, "Pr": 0.0, "Ga": 0.02}, "lowest_empty_state_shares": {"Si": 0.02, "O": 0.57, "Hf": 0.1, "Pr": 0.11, "Ga": 0.21}, "threshold_shift_V": -0.828, "largest_force_left_eV_per_angstrom": 0.112, "dopants": {"Ga": {"effective_coordination_number": 4.0, "oxygen_bond_angstrom": 1.863, "share_of_its_oxygens_on_Si": 0.25, "share_of_its_oxygens_on_Hf": 0.65}, "Pr": {"effective_coordination_number": 5.95, "oxygen_bond_angstrom": 2.462, "share_of_its_oxygens_on_Si": 0.38, "share_of_its_oxygens_on_Hf": 0.54}}, "Si_O_Si_bridges": 44, "oxygens_on_one_Si": 8, "O_O_bonds": 0}, "structure_from_the_learned_potentials": {"cell_angstrom": [10.5, 10.5, 29.0], "elements": "Si O Si Si Si O O O O Si O O Si O O O O O Si O O Si O O Si Si O Si O Si O O O O Si O O Si O Si O O O Si Si O Si Si Si O Si O O O Si O O O O O O O O Si O O O O O Si O O O Hf Hf Hf Hf Hf Hf O Hf O Hf O O O O O Hf Hf O O O O Hf O O O Hf O O O O O Hf O O O O Hf Hf Hf Hf O O O O O O O O Hf O Hf O O O Hf O O O O Hf O O O O Hf O Hf O O Hf O O O Pr Ga Ga O O Ga O O O O Ga O O Pr Ga O Ga O", "tags": "11110110001110111110001100100110001001000111100100111100011001000011011112122121111121212221122221111212121121221211221111211221112211222222122211111111111111111111", "positions_angstrom": [[9.438, 8.637, 12.104], [8.931, 10.202, 12.236], [5.869, 7.792, 11.757], [2.37, 7.475, 9.667], [8.864, 7.868, 6.511], [10.287, 2.034, 11.946], [1.788, 6.444, 10.784], [5.533, 2.681, 6.848], [7.373, 4.471, 6.208], [2.384, 2.802, 9.064], [9.382, 5.566, 14.821], [9.282, 3.953, 10.495], [5.096, 4.998, 11.86], [10.433, 10.126, 8.739], [4.622, 10.233, 10.749], [8.767, 1.144, 9.975], [8.966, 8.061, 10.657], [3.285, 1.746, 9.877], [7.871, 7.473, 9.591], [9.747, 3.645, 5.559], [7.304, 3.575, 8.652], [9.928, 2.061, 5.94], [4.272, 8.04, 11.956], [8.956, 7.837, 13.499], [4.35, 5.27, 8.968], [6.373, 3.944, 7.359], [2.483, 8.931, 10.372], [0.784, 9.171, 7.727], [3.167, 4.187, 8.849], [2.017, 5.628, 12.172], [0.924, 4.418, 12.127], [6.188, 0.344, 5.83], [8.029, 0.079, 7.675], [1.421, 7.861, 8.412], [0.157, 3.4, 11.147], [2.064, 2.247, 7.6], [4.922, 0.519, 8.182], [6.157, 2.195, 11.994], [10.311, 8.581, 6.59], [8.949, 4.845, 6.341], [3.718, 6.763, 9.048], [1.873, 6.417, 13.581], [6.684, 8.85, 12.633], [8.518, 4.52, 9.2], [4.69, 0.967, 9.734], [1.906, 10.106, 7.044], [2.13, 1.106, 6.467], [8.969, 1.168, 11.582], [5.07, 1.144, 6.682], [5.334, 5.141, 7.7], [3.479, 9.399, 11.545], [3.642, 6.038, 18.043], [5.812, 1.921, 10.436], [7.87, 5.882, 9.723], [7.746, 10.481, 6.069], [3.649, 1.097, 5.884], [9.071, 6.394, 5.836], [5.218, 4.91, 10.264], [5.729, 3.656, 12.503], [9.815, 1.931, 7.568], [0.899, 1.515, 5.469], [5.618, 2.204, 16.035], [9.45, 4.824, 7.898], [9.256, 0.728, 8.507], [8.181, 7.773, 7.996], [7.981, 8.925, 5.629], [3.524, 5.005, 12.23], [7.72, 1.947, 12.26], [8.751, 1.072, 5.352], [8.612, 6.983, 14.871], [6.419, 7.912, 10.207], [1.046, 3.027, 9.873], [3.05, 8.558, 18.903], [7.066, 9.141, 23.219], [5.878, 10.024, 16.684], [8.816, 6.557, 22.12], [5.313, 1.305, 22.117], [1.754, 7.198, 18.116], [5.314, 6.554, 22.121], [1.503, 4.377, 15.937], [7.005, 5.051, 19.426], [0.502, 8.673, 12.355], [5.528, 2.448, 18.1], [1.752, 6.158, 19.924], [1.812, 10.436, 23.588], [0.338, 8.576, 18.402], [0.069, 5.148, 21.641], [1.847, 0.691, 19.783], [0.065, 9.144, 23.22], [1.814, 6.555, 22.124], [0.061, 10.397, 21.636], [10.39, 5.849, 17.785], [5.252, 3.806, 19.701], [3.562, 10.392, 21.633], [0.065, 3.891, 23.222], [7.065, 2.418, 21.83], [1.812, 2.742, 23.645], [4.888, 9.921, 14.886], [5.81, 6.091, 16.486], [10.198, 0.782, 17.853], [5.357, 6.388, 20.008], [8.816, 7.992, 23.647], [8.861, 6.357, 19.954], [5.314, 10.434, 23.59], [7.239, 10.316, 19.524], [0.065, 7.674, 21.83], [1.995, 7.311, 16.122], [8.838, 1.025, 20.074], [8.812, 10.434, 23.594], [3.748, 10.383, 19.51], [8.816, 1.306, 22.119], [3.565, 9.141, 23.218], [8.962, 1.101, 16.315], [1.814, 7.995, 23.648], [6.263, 4.341, 17.504], [5.196, 7.989, 16.99], [7.066, 10.391, 21.634], [3.564, 7.667, 21.832], [5.481, 9.189, 19.536], [8.794, 9.011, 19.789], [1.512, 3.676, 19.151], [3.377, 4.619, 19.431], [0.064, 2.425, 21.827], [10.323, 4.788, 19.586], [7.508, 9.198, 17.696], [7.065, 7.668, 21.83], [8.811, 5.183, 23.591], [10.425, 10.299, 19.551], [8.631, 3.848, 19.34], [5.357, 1.181, 19.956], [5.314, 2.742, 23.644], [3.56, 5.14, 21.638], [8.852, 7.712, 18.184], [3.635, 3.226, 17.661], [7.062, 5.142, 21.636], [3.563, 2.418, 21.83], [5.312, 5.183, 23.594], [3.563, 3.89, 23.221], [8.816, 2.742, 23.647], [1.812, 1.307, 22.116], [7.244, 6.495, 17.954], [5.315, 7.993, 23.644], [7.064, 3.889, 23.219], [1.814, 5.184, 23.6], [9.658, 2.969, 16.38], [2.879, 10.165, 12.854], [1.528, 2.213, 17.11], [2.475, 5.769, 15.211], [4.196, 3.247, 15.704], [7.026, 6.71, 15.1], [5.446, 1.132, 13.031], [4.737, 7.638, 18.817], [2.998, 2.024, 14.95], [9.29, 7.867, 16.073], [7.077, 1.077, 17.84], [10.416, 0.352, 15.281], [6.454, 10.176, 13.785], [7.422, 0.058, 15.277], [4.318, 0.492, 17.66], [0.788, 8.84, 14.553], [3.843, 0.716, 14.026], [4.246, 5.086, 15.368], [10.196, 4.73, 16.168], [5.99, 6.263, 12.321]]}, "structure_after_r2SCAN": {"cell_angstrom": [10.5, 10.5, 29.0], "elements": "Si O Si Si Si O O O O Si O O Si O O O O O Si O O Si O O Si Si O Si O Si O O O O Si O O Si O Si O O O Si Si O Si Si Si O Si O O O Si O O O O O O O O Si O O O O O Si O O O Hf Hf Hf Hf Hf Hf O Hf O Hf O O O O O Hf Hf O O O O Hf O O O Hf O O O O O Hf O O O O Hf Hf Hf Hf O O O O O O O O Hf O Hf O O O Hf O O O O Hf O O O O Hf O Hf O O Hf O O O Pr Ga Ga O O Ga O O O O Ga O O Pr Ga O Ga O", "tags": "11110110001110111110001100100110001001000111100100111100011001000011011112122121111121212221122221111212121121221211221111211221112211222222122211111111111111111111", "positions_angstrom": [[9.471, 8.769, 11.973], [8.737, 10.268, 12.253], [5.911, 7.674, 11.738], [2.374, 7.477, 9.647], [8.864, 7.868, 6.511], [10.324, 2.011, 11.95], [1.727, 6.435, 10.712], [5.533, 2.681, 6.848], [7.373, 4.471, 6.208], [2.384, 2.802, 9.064], [9.66, 5.474, 14.546], [9.29, 3.904, 10.474], [5.055, 4.925, 11.832], [10.433, 10.126, 8.739], [4.673, 10.222, 10.723], [8.776, 1.147, 9.969], [8.957, 8.198, 10.548], [3.299, 1.75, 9.875], [7.878, 7.473, 9.572], [9.747, 3.645, 5.559], [7.304, 3.575, 8.652], [9.928, 2.061, 5.94], [4.33, 7.99, 11.924], [9.23, 7.794, 13.29], [4.35, 5.27, 8.968], [6.373, 3.944, 7.359], [2.556, 8.914, 10.356], [0.784, 9.171, 7.727], [3.167, 4.187, 8.849], [1.989, 5.621, 12.084], [0.888, 4.429, 12.121], [6.188, 0.344, 5.83], [8.029, 0.079, 7.675], [1.421, 7.861, 8.412], [0.16, 3.385, 11.148], [2.064, 2.247, 7.6], [4.922, 0.519, 8.182], [6.2, 2.191, 11.931], [10.311, 8.581, 6.59], [8.949, 4.845, 6.341], [3.718, 6.763, 9.048], [1.943, 6.494, 13.441], [6.812, 8.633, 12.614], [8.528, 4.512, 9.202], [4.703, 0.969, 9.725], [1.906, 10.106, 7.044], [2.13, 1.106, 6.467], [8.965, 1.229, 11.57], [5.07, 1.144, 6.682], [5.334, 5.141, 7.7], [3.563, 9.36, 11.522], [4.046, 6.02, 17.754], [5.847, 1.926, 10.375], [7.96, 5.889, 9.768], [7.746, 10.481, 6.069], [3.649, 1.097, 5.884], [9.071, 6.394, 5.836], [5.238, 4.874, 10.24], [5.598, 3.562, 12.501], [9.815, 1.931, 7.568], [0.899, 1.515, 5.469], [5.938, 2.286, 15.716], [9.45, 4.824, 7.898], [9.256, 0.728, 8.507], [8.181, 7.773, 7.996], [7.981, 8.925, 5.629], [3.47, 4.95, 12.129], [7.781, 2.145, 12.172], [8.751, 1.072, 5.352], [8.925, 6.904, 14.637], [6.399, 7.82, 10.172], [1.059, 3.02, 9.884], [3.441, 8.548, 18.648], [7.466, 9.111, 22.918], [6.229, 9.931, 16.494], [9.216, 6.527, 21.819], [5.713, 1.275, 21.817], [2.146, 7.196, 17.849], [5.714, 6.524, 21.82], [1.863, 4.392, 15.655], [7.396, 5.032, 19.131], [0.523, 9.028, 12.088], [5.888, 2.447, 17.771], [2.155, 6.126, 19.631], [2.212, 10.406, 23.288], [0.733, 8.55, 18.135], [0.469, 5.118, 21.34], [2.238, 0.693, 19.473], [0.465, 9.113, 22.919], [2.214, 6.525, 21.824], [0.461, 10.367, 21.335], [10.785, 5.83, 17.497], [5.639, 3.794, 19.399], [3.962, 10.362, 21.333], [0.465, 3.861, 22.921], [7.466, 2.388, 21.529], [2.212, 2.712, 23.344], [5.208, 9.831, 14.739], [6.136, 6.043, 16.229], [10.595, 0.734, 17.554], [5.759, 6.388, 19.723], [9.216, 7.962, 23.346], [9.262, 6.338, 19.668], [5.714, 10.403, 23.29], [7.661, 10.319, 19.234], [0.466, 7.644, 21.529], [2.391, 7.384, 15.874], [9.247, 1.017, 19.769], [9.212, 10.404, 23.294], [4.134, 10.397, 19.206], [9.216, 1.276, 21.819], [3.965, 9.111, 22.917], [9.283, 1.089, 16.079], [2.214, 7.965, 23.348], [6.659, 4.328, 17.222], [5.576, 7.94, 16.727], [7.466, 10.361, 21.333], [3.964, 7.637, 21.532], [5.889, 9.217, 19.102], [9.193, 8.995, 19.521], [1.872, 3.652, 18.863], [3.759, 4.591, 19.134], [0.464, 2.395, 21.526], [10.708, 4.771, 19.294], [7.962, 9.202, 17.41], [7.465, 7.638, 21.53], [9.211, 5.153, 23.291], [10.828, 10.271, 19.254], [9.019, 3.836, 19.038], [5.737, 1.165, 19.668], [5.714, 2.711, 23.343], [3.961, 5.11, 21.337], [9.24, 7.682, 17.918], [3.989, 3.252, 17.393], [7.462, 5.112, 21.335], [3.964, 2.388, 21.53], [5.712, 5.153, 23.293], [3.963, 3.86, 22.921], [9.216, 2.712, 23.346], [2.212, 1.277, 21.815], [7.62, 6.488, 17.678], [5.715, 7.962, 23.344], [7.465, 3.859, 22.919], [2.214, 5.154, 23.3], [10.062, 2.945, 16.148], [3.014, 10.08, 12.878], [1.856, 2.223, 16.868], [2.794, 5.828, 14.977], [4.475, 3.277, 15.423], [7.346, 6.658, 14.856], [5.638, 1.003, 12.895], [5.114, 7.615, 18.542], [3.27, 1.978, 14.819], [9.664, 7.773, 15.808], [7.438, 1.076, 17.55], [10.662, 0.324, 14.991], [6.773, 10.116, 13.584], [7.716, 0.03, 15.075], [4.657, 0.521, 17.36], [1.013, 8.827, 14.295], [4.112, 0.609, 13.986], [4.546, 5.115, 15.069], [10.552, 4.707, 15.882], [5.97, 6.152, 12.319]]}, "notes_on_the_results": {"known_limit": "Where our DFT code holds a lanthanide's 4f shell in the core, it uses pslibrary's PAW files with an added f projector. That projector was set by agreement with VASP, so a repeat in VASP isn't wholly independent. "}, "run_times": ["melt and quench of 2 cells with the learned potential PET-MAD, 64 runs (164 atoms): 2,189 to 5,315 s each on 4 vCPUs (AMD EPYC, Intel Xeon).", "r²SCAN relaxation in our DFT code, 127 runs (164 atoms): 112 to 1,288 s each on 16 vCPUs (AMD EPYC, Intel Xeon).", "HSE06 single point in our DFT code, 4 runs (164 atoms): 423 to 804 s each on 16 vCPUs (AMD EPYC, Intel Xeon).", "r²SCAN relaxation in our DFT code (164 atoms): 599 s on 16 vCPUs (AMD EPYC)."]}